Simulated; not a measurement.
{"formula": "CaAgF6", "space_group": "P-1", "property": "Bader charges", "method": {"name": "r²SCAN, with Bader's analysis of the density", "program": "our DFT code", "known_error": "In our tests on over 100 crystals, our DFT code's and VASP's mean charges of an element differed by 0.01 e in the median, and by about 0.3 e at most, in perchlorates, where our DFT code's match a calculation with all the electrons."}, "notes": ["Sites are numbered by element in the order of the structure's list, and are given only where an element's atoms differ by 0.05 e or more.", "A Bader charge is not an oxidation state: in a salt it's usually smaller, and in an alloy it also counts how the atoms share the space.", "Our own script averages the atoms' charges, and gives any maximum of the density on a bond between two like atoms of a non-metal or metalloid to those atoms.", "The remaining notes are on the crystal's structure and ground state.", "r²SCAN can choose the wrong magnetic order, or give one to a crystal that really has none."], "caution": "The crystal's structure or ground state is in some doubt; see the notes after the results.", "structure": {"cell": {"a": 4.275, "b": 5.559, "c": 5.258, "alpha": 97.32, "beta": 101.73, "gamma": 111.82}, "sites": [["Ag", "1a", 0, 0, 0], ["Ca", "1g", 0, 0.5, 0.5], ["F", "2i", 0.2595, 0.9462, 0.7589], ["F", "2i", 0.0771, 0.7378, 0.1805], ["F", "2i", 0.38, 0.3412, 0.2926]], "relaxed_in": "r²SCAN", "starting_structure": "a calculated one from the Alexandria database"}, "values": {"mean_charges_e": {"Ag": 1.8, "Ca": 1.73, "F": -0.59}, "charges_of_unlike_sites_e": {"F1": -0.55, "F2": -0.58, "F3": -0.63}, "mean_basin_volumes_Å3": {"Ag": 11.1, "Ca": 11.9, "F": 14.6}}, "ground_state": {"method": "r²SCAN", "program": "our DFT code", "energy_above_hull_meV_per_atom": 37, "magnetic_order": "antiferromagnetic"}, "notes_on_the_results": {"notes": ["The remaining notes are on the crystal's structure and ground state.", "The crystal's relaxation moved far from the starting structure.", "Without a U, the gap in r²SCAN of a compound with moments on an open d shell can be several times too narrow."]}, "run_times": {"this_property": ["Our DFT code, r²SCAN single point with Bader charges (16 atoms, 180 k-points, spin-polarised): 44 s on 16 vCPUs (AMD EPYC)."]}}